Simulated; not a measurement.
{"title": "Later ligand exchange, on amorphous SiO₂ with 4.1 OH per nm²: first Ti(C₅Me₅)(OMe)₃ binds at O–H and loses OMe as MeOH; and in this step the grafted group loses OMe as MeOH to another O–H", "sort": "later ligand exchange", "process": "Steps of this sort occur in a precursor's half-cycle of atomic layer deposition. These molecules and this surface are one of many combinations that were calculated for comparison, and need not be a working process.", "equation": "O–H* + O–Ti(C₅Me₅)(OMe)₂* → (O)₂Ti(C₅Me₅)(OMe)* + MeOH", "notation": "A star marks what is bound to the surface. The atoms before a grafted atom count the surface's hydrogens that its ligands have taken, and it may be bonded to more. C₅Me₅ is pentamethylcyclopentadienyl and OMe is methoxo.", "surface": "amorphous SiO₂ with 4.1 OH per nm², carrying the product of O–H* + Ti(C₅Me₅)(OMe)₃ → O–Ti(C₅Me₅)(OMe)₂* + MeOH. Its Ti atom is bonded to one O of the face's own", "molecules": ["Ti(C₅Me₅)(OMe)₃, trimethoxo(pentamethylcyclopentadienyl)titanium", "MeOH, methanol"], "series": [{"series": "on several surfaces: first Ti(C₅Me₅)(OMe)₃ binds at X–H and loses OMe as MeOH; and in this step the grafted group loses OMe as MeOH to another X–H", "what_changes": "the surface", "here": "amorphous SiO₂ with 4.1 OH per nm²"}, {"series": "on amorphous SiO₂ with 4.1 OH per nm²: first a precursor of Ti binds at O–H and loses OMe as MeOH; and in this step the grafted group loses OMe as MeOH to another O–H", "what_changes": "the rest of the precursor", "here": "Ti(C₅Me₅)(OMe)₃"}], "method": {"slab": "The slab was cut from a glass that the learned potential PET-MAD-S 1.6 quenched from the melt, and that r²SCAN+rVV10 relaxed to zero stress. Its lower part is held, and the cut bonds there are capped with H or OH. That potential chose which silanols to condense, and annealed the top, and r²SCAN+rVV10 then chose among several forms. This is one patch of 1.5 nm² of one glass, whose sites differ from each other and from other patches'. It has strained small rings, and hollows about 5 Å deep. The first exchange was kept to silanols with another Si's within 3.2 Å, so that a second is in reach. For this record DFT relaxed all but the 34 held atoms of the slab's 136 (TiSi₂₉C₁₂H₃₂O₆₂), in a periodic cell of 12.05 by 12.04 Å at 91° (1.45 nm²) that is 27.5 Å high. Any DFT that went into making the slab beforehand, as for its lattice constants, was done in our DFT code, another plane-wave PAW code.", "dft": "Plane-wave PAW DFT in VASP 6.6.1, with a cutoff of 500 eV, the Γ point alone, Gaussian smearing of 0.01 eV and a dipole correction. Each gas is one molecule in a box, at the same cutoff. The PAW datasets are VASP's C_GW_new, H_GW, O_GW_new, Si and Ti_sv_GW, whose projectors are applied in real space on slabs. Structures were converged on r²SCAN+rVV10's own forces, to 0.03 eV/Å unless a doubt says otherwise, by our optimiser, in which a learned potential only chooses the next point. Each energy is then a single point from a fresh start, with its total moment held at a whole number. Where a closed shell on a slab had orbitals that polarise easily, or a narrow gap, a start with opposed moments was tried too, and a triplet if that won, if the gap was narrow or, in r²SCAN+rVV10, if one atom had filled and empty levels close together. A molecule with a small gap was tried at other total moments. Other methods began from r²SCAN+rVV10's moments, and on a slab kept an open shell's total. The lowest state is given, and that search can miss a lower one. The values in HSE06-D3(BJ), rev-vdW-DF2 and RPBE are such single points on r²SCAN+rVV10's structures, and not those methods' own minima or saddles. RPBE has no dispersion term, so can put a state that dispersion binds, as it does a large adsorbed molecule, far too high. Short launches in RPBE start each run, seed its spins, and print the charges of r²SCAN+rVV10's orbitals, which they then hold still. Their energies and forces, of which VASP can warn, aren't used.", "search": "Paths were searched with the potential PET-MAD (PET-MAD-S 1.6, learned from r²SCAN without spin), with D3(BJ) added. From 4 choices of reacting atoms it relaxed 224 poses with the bonds half made, tried to climb from 32 of them to saddles, and drove the bonds from 20 other starts, and found 50 paths, repeats included. A second learned potential made 173 further searches for saddles. The path that is given began as the second potential's proposal. 5 of the lowest paths were then tried in DFT. The record gives one that runs downhill from the gas if there is one, and otherwise the lowest, preferring those without side reactions. Each saddle has a negative curvature in DFT, and was followed down on both sides. A lower path, or another reaction altogether, may exist.", "clusters": "A value “on a cluster” is the slab's in HSE06-D3(BJ), plus the named method's less HSE06-D3(BJ)'s on C6H14O4SiTi, which is cut from each structure around the reacting atoms, with H on its 10 cut bonds. A gas is its own cluster. Those runs are PySCF's, all-electron and scalar-relativistic (X2C), with density fitting and no counterpoise correction. The functionals are in x2c-TZVPPall with added diffuse functions, and the VV10 and rVV10 terms are evaluated on densities that were converged without them. Whatever the cluster leaves out, such as most of a molecule's binding by dispersion, stays the hybrid's. As a test of the cut, the change from r²SCAN+rVV10 to HSE06-D3(BJ) in the barrier differs by 0.00 eV between cluster and slab, or 0% of that value. In six other cases, ωB97M-V's values on a cluster lay a mean 0.07 eV (6%) from its values on the whole slab in our DFT code, mostly binding more, and 0.19 eV (25%) for one adsorption.", "zero_point_terms": "They are harmonic, from the vibrations of 9 atoms at and around the reacting bonds, with all the others held. Each is for r²SCAN+rVV10's own states, and needn't suit a method whose value is between others. DFT's are from central differences of 0.03 Å, which soften the turning of an X–H, so that a free H₂'s or HF's reads up to about 200i cm⁻¹. "}, "known_errors": ["This sort of step missed our check against measurements. Against 4 measured apparent activation energies, of silanes with silica's OH and of water with Al–CH₃, with zero-point terms added, r²SCAN+rVV10 was off by 0.27 eV on average (31% of their mean size), and too low in 2. On the same structures the error was 0.26 eV (30%) in HSE06-D3(BJ), 0.28 eV (33%) in rev-vdW-DF2, 0.48 eV (56%) in RPBE. Of 5 differences over 0.3 eV between those cases, r²SCAN+rVV10 had the right sign in 3, and was off by 0.45 eV (55%) on average. One reference was measured in supercritical CO₂, and one is our slope through two measured rates. No barrier of a metal precursor, or on a nitride, was checked. As a rough test of energies, one molecule's ligand exchanges in r²SCAN+rVV10 released this share of a whole cycle's measured heat, which includes the film's condensation: 72% for Al₂O₃. These checks, and any counts of repeated searches, are from calculations in our DFT code, another code. On our DFT code's structures for 81 cases, VASP's barriers and energies differed from that code's by a mean 0.016 eV in r²SCAN+rVV10 (1.4% of their mean size), by 0.009 eV or less in HSE06-D3(BJ) and RPBE (under 1%), and by 0.031 eV in rev-vdW-DF2 (3%). In the 38 quickest of 64 cases that were repeated whole, r²SCAN+rVV10's values differed by a median 0.013 eV (1%). But three of those searches ended with another path or site, and had values up to fourfold, or 1.5 eV, apart.", "In 97 random steps of this kind, searched with one potential, a second search with twice the tries found a path more than 0.1 eV lower, or one with no barrier, in 16, where barriers averaged 0.9 eV. Three slower ones hadn't ended, and neither search can find a mechanism that wasn't among its routes.", "In our DFT code, a finer k-mesh moved barriers and reaction energies by under 0.01 eV on average (under 1%), and by 0.17 eV at most.", "Energies are electronic ones, extrapolated to no smearing, with no zero-point, thermal or entropy terms and no spin–orbit coupling. They hold for this slab and coverage, and the slab's size wasn't varied for this case."], "doubts": ["Some of these results are doubtful; see the notes after them."], "reacting_bonds": {"site_and_mechanism": "at an OH bonded to one Si, with that group's own hydrogen", "bonds_to_form": ["H93–O133", "Ti101–O92"], "bonds_to_break": ["O92–H93"], "bonds_free_to_break_or_stay": ["Ti101–O133"]}, "outcome": "One saddle was found on the path.", "values": [{"quantity": "barrier", "definition": "The energy of the saddle less that of the surface before the step.", "eV": {"r²SCAN+rVV10": 1.1, "HSE06-D3(BJ)": 1.2, "rev-vdW-DF2": 1.04, "RPBE": 1.29, "ωB97M-V on a cluster": 1.17}, "agreement": "The slab's 3 methods with dispersion span 0.16 eV, or 15% of r²SCAN+rVV10's value.", "zero_point_term_to_add_eV": {"r²SCAN+rVV10": -0.03}}, {"quantity": "reverse barrier", "definition": "The energy of the saddle less that of the path's end.", "eV": {"r²SCAN+rVV10": 0.18, "HSE06-D3(BJ)": 0.17, "rev-vdW-DF2": 0.16, "RPBE": 0.12, "ωB97M-V on a cluster": 0.25}, "agreement": "The slab's 3 methods with dispersion span 0.02 eV, or 11% of r²SCAN+rVV10's value.", "zero_point_term_to_add_eV": {"r²SCAN+rVV10": -0.06}}, {"quantity": "reaction energy", "definition": "The energy of the products apart less that of the surface before the step. It's negative where the step releases energy. The surface after was relaxed from this path's end, and may not be in its lowest form.", "eV": {"r²SCAN+rVV10": 1.05, "HSE06-D3(BJ)": 0.98, "rev-vdW-DF2": 0.95, "RPBE": 0.37, "ωB97M-V on a cluster": 0.94}, "agreement": "The slab's 3 methods with dispersion agree on the sign, and span 0.10 eV, or 10% of r²SCAN+rVV10's value. RPBE, without dispersion, has the same sign as r²SCAN+rVV10.", "zero_point_term_to_add_eV": {"r²SCAN+rVV10": -0.04}}, {"quantity": "reaction energy to the lowest product found", "definition": "The same equation's energy, to the lowest product of a separate search over sites and conformers, which a learned potential proposed and DFT relaxed. No path to that product was calculated. This case's series take this value. Its route or site, before it relaxed: at an OH bonded to one Si, with that group's own hydrogen.", "eV": {"r²SCAN+rVV10": 0.92, "HSE06-D3(BJ)": 0.96, "rev-vdW-DF2": 0.93, "RPBE": 0.38}, "agreement": "The slab's 3 methods with dispersion agree on the sign, and span 0.04 eV, or 4% of r²SCAN+rVV10's value. RPBE, without dispersion, has the same sign as r²SCAN+rVV10."}, {"quantity": "reaction energy before anything leaves", "definition": "The energy of the path's end less that of the surface before the step.", "eV": {"r²SCAN+rVV10": 0.92, "HSE06-D3(BJ)": 1.03, "rev-vdW-DF2": 0.88, "RPBE": 1.17, "ωB97M-V on a cluster": 0.92}, "agreement": "The slab's 3 methods with dispersion agree on the sign, and span 0.15 eV, or 16% of r²SCAN+rVV10's value. RPBE, without dispersion, has the same sign as r²SCAN+rVV10.", "zero_point_term_to_add_eV": {"r²SCAN+rVV10": 0.03}}, {"quantity": "desorption energy of what leaves", "definition": "The energy of the products apart less that of the path's end. It includes the surface's relaxation afterwards, and no barrier to it was searched for.", "eV": {"r²SCAN+rVV10": 0.13, "HSE06-D3(BJ)": -0.05, "rev-vdW-DF2": 0.07, "RPBE": -0.8, "ωB97M-V on a cluster": 0.01}, "agreement": "The slab's 3 methods with dispersion disagree on the sign, and span 0.18 eV, or 138% of r²SCAN+rVV10's value. RPBE, without dispersion, has the opposite sign to r²SCAN+rVV10.", "zero_point_term_to_add_eV": {"r²SCAN+rVV10": -0.07}}], "notes": ["No rate is given, since the barrier or the vibrations that were calculated don't support one.", "HSE06-D3(BJ)'s exact exchange is on VASP's coarser grid (PRECFOCK = Fast). "], "states": {"about": "All of these are r²SCAN+rVV10's, unless a key names another method. An atom's number is its place in the cell, and a bonded neighbour is any atom within about 1.3 times the sum of the covalent radii, which at a saddle can be a mere contact. Energies count from the surface before the step, with any arriving gas far away. An imaginary wavenumber is from DFT's curvature along a direction that the optimiser's model gave, so its size is roughly a lower limit. Stiff vibrations are the harmonic ones above 1300 cm⁻¹, of the atoms around the reacting bonds alone. A slab's gap and edges are those of the whole thin slab at its k-points, surface states and underside included, so they aren't the material's own. Where a molecule has no bound empty level, its LUMO is a state of its box. The dipole is the whole cell's, and is positive where its positive end is on top. Bader's charges are from VASP's smooth valence density, in basins that critic2 found, and in tests lay up to 0.23 e from those of our DFT code (about 6% of Si's, and 10% of H's). Bader's charges are left out where their basins were doubtful, and on a slab with covalent bonds between like atoms, where their signs can mislead. Hirshfeld's are on another scale, and are usually several times smaller. ", "in_order": [{"state": "the surface before the step", "is": "a minimum", "energy_eV": 0.0, "lengths_Å": {"H93–O133": 1.61, "Ti101–O92": 4.04, "O92–H93": 1.0, "Ti101–O133": 1.86}, "stiff_vibrations_per_cm": [1454, 1470, 1479, 2986, 3057, 3081, 3102], "bonded_neighbours_Å": {"O92": "H93 1.00, Si71 1.60", "H93": "O92 1.00", "O133": "C132 1.42, Ti101 1.86"}, "bader_charges_e": {"O92": -1.51, "H93": 0.69, "Ti101": 2.1, "O133": -1.16}, "hirshfeld_charges_e": {"O92": -0.31, "H93": 0.1, "O133": -0.28}, "gap_eV": {"r²SCAN+rVV10": 3.35, "HSE06-D3(BJ)": 4.38}, "band_edges_from_the_vacuum_eV": {"r²SCAN+rVV10": {"highest_filled": -5.58, "lowest_empty": -2.23}, "HSE06-D3(BJ)": {"highest_filled": -6.08, "lowest_empty": -1.7}}, "dipole_e_Å": 0.09}, {"state": "the path's start", "is": "a minimum", "energy_eV": 0.0, "lengths_Å": {"H93–O133": 1.62, "Ti101–O92": 4.04, "O92–H93": 0.99, "Ti101–O133": 1.86}}, {"state": "the saddle", "is": "a saddle", "energy_eV": 1.1, "lengths_Å": {"H93–O133": 1.05, "Ti101–O92": 2.56, "O92–H93": 1.43, "Ti101–O133": 2.1}, "angles_deg": {"O92–H93–O133": 144, "Ti101–O133–H93": 90, "H93–O92–Ti101": 65, "O133–Ti101–O92": 60}, "stiff_vibrations_per_cm": [1459, 1480, 1491, 2399, 3031, 3117, 3129], "bonded_neighbours_Å": {"O92": "Si71 1.59", "H93": "O133 1.05", "O133": "H93 1.05, C132 1.43, Ti101 2.10"}, "hirshfeld_charges_e": {"O92": -0.39, "H93": 0.09, "O133": -0.21}, "gap_eV": {"r²SCAN+rVV10": 2.92, "HSE06-D3(BJ)": 3.98}, "dipole_e_Å": 0.22}, {"state": "the path's end", "is": "a minimum", "energy_eV": 0.92, "lengths_Å": {"H93–O133": 0.97, "Ti101–O92": 2.0, "O92–H93": 2.03, "Ti101–O133": 2.41}, "stiff_vibrations_per_cm": [1314, 1456, 1487, 1490, 3035, 3122, 3151, 3697], "bonded_neighbours_Å": {"O92": "Si71 1.60, Ti101 2.00", "H93": "O133 0.97", "O133": "H93 0.97, C132 1.43, Ti101 2.41"}, "hirshfeld_charges_e": {"O92": -0.42, "H93": 0.14, "O133": -0.18}, "gap_eV": {"r²SCAN+rVV10": 3.0, "HSE06-D3(BJ)": 4.03}, "dipole_e_Å": 0.11}, {"state": "the surface after the step", "is": "a minimum", "lengths_Å": {"Ti101–O92": 1.91}, "bonded_neighbours_Å": {"O92": "Si71 1.60, Ti101 1.91"}, "hirshfeld_charges_e": {"O92": -0.42}, "gap_eV": {"r²SCAN+rVV10": 3.35, "HSE06-D3(BJ)": 4.37}, "band_edges_from_the_vacuum_eV": {"r²SCAN+rVV10": {"highest_filled": -5.72, "lowest_empty": -2.37}, "HSE06-D3(BJ)": {"highest_filled": -6.22, "lowest_empty": -1.85}}, "dipole_e_Å": 0.1}, {"state": "the leaving gas", "is": "a molecule of CH₄O", "lengths_Å": {"H93–O133": 0.96}, "stiff_vibrations_per_cm": [1370, 1463, 1486, 1500, 2983, 3037, 3114, 3801], "bonded_neighbours_Å": {"H93": "O133 0.96", "O133": "H93 0.96, C132 1.42"}, "bader_charges_e": {"H93": 0.61, "O133": -1.16}, "hirshfeld_charges_e": {"H93": 0.16, "O133": -0.24}, "homo_lumo_gap_eV": {"r²SCAN+rVV10": 6.37, "HSE06-D3(BJ)": 7.05}}]}, "structures": {"about": "Positions in Å of the reacting groups and the atoms that hold them, with the vacuum along +z. The slab is periodic in its plane, so two bonded atoms may be printed a cell apart. The minima and saddles are r²SCAN+rVV10's.", "the path's start": "Si71 10.30 0.71 14.50; O92 11.19 0.85 15.82; H93 11.81 1.62 15.90; Ti101 12.74 4.47 16.68; C132 14.15 2.14 15.56; O133 12.94 2.77 15.95; H134 14.68 2.76 14.83; H135 13.91 1.17 15.11; H136 14.80 1.96 16.42", "the saddle": "Si71 10.36 1.04 14.62; O92 11.26 1.58 15.82; H93 12.68 1.48 15.95; Ti101 12.42 3.75 16.52; C132 14.76 1.81 15.60; O133 13.53 1.98 16.31; H134 14.70 2.21 14.58; H135 15.02 0.75 15.57; H136 15.54 2.35 16.14", "the path's end": "Si71 10.34 1.11 14.62; O92 11.25 1.75 15.77; H93 13.10 0.93 15.88; Ti101 12.21 3.38 16.44; C132 15.01 1.51 15.83; O133 13.69 1.49 16.40; H134 14.99 1.90 14.80; H135 15.44 0.51 15.85; H136 15.62 2.17 16.44"}, "notes_on_the_results": {"doubts": ["The step draws O100 and O92, which are to hold Ti101, from 4.4 to 3.3 Å apart. Its energies include any strain of that, and may be far lower at a closer pair."]}, "run_times": ["search for the lowest product with the learned potential PET-MAD and D3(BJ), 2 runs (136 to 142 atoms): 585 to 998 s each on 16 vCPUs (AMD EPYC, Intel Xeon).", "first guesses at the step's saddles with the learned potential PET-MAD and D3(BJ), 2 runs (136 to 142 atoms): 731 to 920 s each on 16 vCPUs (AMD EPYC, Intel Xeon).", "relaxations with a learned potential, and not DFT, 2 runs (130 to 136 atoms): 20 to 75 s each on one shared H100.", "checks of the proposed structures with the learned potential PET-MAD and D3(BJ), 3 runs (136 to 142 atoms): 86 to 337 s each on 8 vCPUs (AMD EPYC, Intel Xeon).", "search for the step's paths with the learned potential PET-MAD and D3(BJ) (136 atoms): 4,686 s on 16 vCPUs (Intel Xeon).", "searches for saddles and their ends with a learned potential, and not DFT, 3 runs (136 atoms): 43 to 302 s each on one shared H100.", "single points of a molecule or a capped cluster in HSE06-D3(BJ), ωB97M-V, r²SCAN+rVV10, in a triple-zeta basis, in PySCF, 4 runs (20 to 26 atoms): 154 to 235 s each on 16 vCPUs (AMD EPYC, Intel Xeon).", "single points of a molecule or a capped cluster in HSE06-D3(BJ), ωB97M-V, r²SCAN+rVV10, in a triple-zeta basis, in PySCF (6 atoms): 31 s on 8 vCPUs (AMD EPYC)."]}